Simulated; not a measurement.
{"formula": "C28H28N2O8", "space_group": "P-1", "property": "spin–orbit splittings at the band edges", "method": {"name": "r²SCAN with spin–orbit coupling", "program": "dft", "known_error": "In our tests on 11 semiconductors with no atom heavier than tellurium, r²SCAN's split-off energies were typically 5% under the measured ones (in Carrier and Wei, arXiv:cond-mat/0403409), while its gaps are usually too narrow, and its spin splittings have had only one test against measurement (Sakano et al., arXiv:1205.3005)."}, "notes": ["The bands, and so the gap, were made self-consistent with spin–orbit coupling, with no atom moved.", "The crystal has an inversion, which with time reversal keeps every level twofold, so no band's spins are split.", "Coordinates of k are in the reciprocal axes of the conventional cell.", "The remaining notes are on the crystal's structure and ground state.", "In a crystal of molecules, the gap in r²SCAN+rVV10 was typically 35 to 45% narrower than by G₀W₀ in our tests."], "values": {"r²SCAN_gap_without_the_coupling_eV": 3.08, "r²SCAN_gap_with_the_coupling_eV": 3.08, "valence_top_at": "zone-boundary point k = (0, 0, 0.5)", "conduction_bottom_at": "near k = (0.42, −0.5, 0)", "valence_spin_splitting_meV": 0, "valence_spin_splitting_coefficient_α_eV_Å": 0, "conduction_spin_splitting_meV": 0, "conduction_spin_splitting_coefficient_α_eV_Å": 0}, "structure": {"cell": {"a": 6.629, "b": 9.953, "c": 10.806, "alpha": 114.23, "beta": 91.34, "gamma": 106.94}, "sites": [["C", "2i", 0.0588, 0.2785, 0.2618], ["C", "2i", 0.1225, 0.8269, 0.9646], ["C", "2i", 0.1642, 0.425, 0.3904], ["C", "2i", 0.2008, 0.7691, 0.0586], ["C", "2i", 0.2196, 0.5703, 0.3888], ["C", "2i", 0.2662, 0.1704, 0.7998], ["C", "2i", 0.2893, 0.9048, 0.4419], ["C", "2i", 0.3246, 0.5319, 0.6128], ["C", "2i", 0.3437, 0.7023, 0.5049], ["C", "2i", 0.3589, 0.342, 0.8392], ["C", "2i", 0.3657, 0.0486, 0.4387], ["C", "2i", 0.3854, 0.5129, 0.7373], ["C", "2i", 0.3966, 0.6812, 0.6196], ["C", "2i", 0.4227, 0.8554, 0.5033], ["H", "2i", 0.0025, 0.8818, 1.0033], ["H", "2i", 0.0687, 0.6852, 0.0747], ["H", "2i", 0.0932, 0.1278, 0.7703], ["H", "2i", 0.1231, 0.8326, 0.4016], ["H", "2i", 0.1748, 0.579, 0.2961], ["H", "2i", 0.253, 0.9104, 0.9467], ["H", "2i", 0.2756, 0.8671, 0.1585], ["H", "2i", 0.2601, 0.0901, 0.3962], ["H", "2i", 0.3023, 0.1494, 0.8879], ["H", "2i", 0.3028, 0.4123, 0.9298], ["H", "2i", 0.3184, 0.7137, 0.0154], ["H", "2i", 0.3334, 0.1028, 0.7143], ["H", "2i", 0.4941, 0.7779, 0.7131], ["H", "2i", 0.4667, 0.6158, 0.1395], ["O", "2i", 0.0272, 0.6925, 0.8337], ["O", "2i", 0.0557, 0.1501, 0.2455], ["O", "2i", 0.2935, 0.369, 0.7246], ["O", "2i", 0.4908, 0.3814, 0.162], ["N", "2i", 0.2135, 0.4047, 0.5003]], "relaxed_in": "r²SCAN+rVV10", "starting_structure": "a measured one from the Crystallography Open Database"}, "ground_state": {"method": "r²SCAN+rVV10", "program": "dft", "energy_above_hull_meV_per_atom": 196, "magnetic_order": "none"}, "notes_on_the_results": {"notes": ["Without the coupling, neither edge is a threefold level that lies clear of the other bands, so no split-off energy is given."]}, "run_times": {"this_property": ["r²SCAN single point, 2 runs (66 atoms): 16 s (24 k-points) and 23 s (72 k-points) on 16 vCPUs (Intel Xeon).", "r²SCAN single point with band energies, 2 runs (66 atoms, 24 k-points): 30 s (bands at 54 k-points) and 52 s (bands at 38 k-points) on 16 vCPUs (Intel Xeon).", "r²SCAN+SOC single point with band energies (66 atoms, 24 k-points, with a search for the band edges over many further k-points): 18 s on 16 vCPUs (AMD EPYC).", "Together these used 37 vCPU-minutes."]}}